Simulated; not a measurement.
{"film": "amorphous In₂O₃", "defect": "an oxygen vacancy", "method": "Plane-wave PAW DFT in VASP 6.6.1, with the potentials In_d, Ga_d_GW, Zn, O and H, at 450 eV, in a periodic amorphous cell of about 72 metal atoms, made self-consistent at the one k-point (¼, ¼, ¼). Each run begins with a rough one in PBEsol, which in a charged cell gives a BRMIX warning, as it starts from neutral atoms. Every run is a single point at a structure that r²SCAN relaxed in our DFT code, in a cell that a learned potential had quenched. A defect's structure is a minimum from a search about one site. It needn't be the lowest there, nor its charge the stable one. The cell has one defect for about 100 O, and a uniform background cancels any charge. Its O are matched to the perfect film's by the least movement, which also names any vacant site, and a distance from the defect is from the nearest of that site and its H. The O K edge is the absorption of X-rays by one O's 1s electron, in the dipole approximation, as the mean of three polarisations. The cell is made self-consistent, without spin, with a whole 1s electron or half of one taken from that O and from the cell, in the meta-GGA r²SCAN or LAK. With that density held, the empty levels are found at four special k-points. A line's energy is its level, plus the cost in total energy of the whole hole in the same functional, plus one constant for each method, which puts crystalline ZnO's highest peak at 537.6 eV, the median of seven published spectra, which span 1.1 eV. Lines are Gaussians, 1 eV wide at half height, and there are no vibrations or excitations of a second electron. Everything is for 528 to 548 eV. The edge is where the cross-section first reaches 0.25 Mb, the mean energy is weighted by it, and a peak is a maximum that stands out by 3% of the highest. An initial-state shift is the depth of r²SCAN's 1s level with no hole, less the mean in the perfect cell. For that, the levels of the half of the atoms that lie furthest from the defect are aligned with the perfect cell's. The O is the hydroxyl's, or at a vacancy the one within 4 Å whose level the vacancy changes most, up or down. It's compared with the O at the same site of the perfect film. A film's spectrum would be the mean over all its O. In, Ga and Zn count as bonded to O within 2.65, 2.35 and 2.5 Å, and to H within 2.45, 2.2 and 2.25, and H to O within 1.3.", "film's_making": "The film is modelled by 7 cubic, periodic and stoichiometric cells of 180 atoms, with no surface and no hydrogen of their own. A learned potential cooled each from a melt, at 30 K/ps from 1,900 to 700 K, at no pressure. Most compositions were cooled more slowly, but those like this one then tend to crystallise. 5 more of this film's cells were dropped for beginning to crystallise. r²SCAN relaxed the cells to zero pressure, though a cube keeps a shear stress of about 1 GPa, and aged them: it put a vacancy (neutral, and +2) or a proton at each O, or a hydride beside each metal atom, relaxed, undid that and relaxed again, and kept any form that was over 0.04 eV lower with no O–O or metal–metal bond. A wider search can still find lower ones. A sputtered or ALD film isn't made so, and its structure may differ.", "known_errors": "At three sites in r²SCAN with a whole hole, a 3×3×3 mesh in place of the four k-points changed the cross-section by 1% on average, and moved the edge and peaks by at most 0.1 eV, though a faint peak can come or go. No larger cell was tried, and no second code has repeated a spectrum.", "lab_check": "Six measured peaks of crystalline β-Ga₂O₃, In₂O₃ and Mg(OH)₂ were compared with our nearest ones. On the scale that we had fixed beforehand, from the highest peaks of ZnO and MgO, r²SCAN's with a whole hole were 1.0 eV off on average, or 30% of the peaks' spacing, which misses our bar of 15%. That matched different peaks of MgO, so after seeing the spectra we set the scale here on ZnO alone. On it the miss is 0.5 eV (15%) with a whole hole in either functional, which is no fresh test. Half a hole does as well on the oxides, but gives no separate first peak in the hydroxide. The heights weren't checked, and we found no measured spectrum of a film like these or of a defect.", "series": "O K edges: oxygen vacancies in amorphous In₂O₃", "cell": {"name": "cell 2, site 161", "atoms_with_no_defect": "In72 O108", "side_Å": 13.55, "film's_density_g/cm³": 6.77}, "charge": "0", "metals_about_the_vacant_site_in_the_perfect_film": "In4", "atoms_within_4_Å_of_the_defect_or_described_below,_by_their_numbers_in_this_cell,_xyz_in_Å": "the vacant site: 0.00 0.00 0.00; In 43: 0.40 0.82 -1.34; In 62: -1.86 -0.70 0.58; In 10: 0.95 0.87 1.70; O 162: 1.71 -1.30 1.57; O 135: -1.17 0.43 2.36; In 67: 0.83 -2.58 0.13; O 81: -0.75 -2.29 1.48; O 73: -0.19 -2.38 -1.63; O 171: 2.49 1.63 0.45; O 83: 1.86 -0.24 -2.40; O 106: -3.10 0.26 -0.90; O 121: 0.14 2.88 1.57; O 124: -1.00 0.95 -3.03; O 138: 0.80 3.04 -1.60; O 97: -3.02 -2.45 -0.40", "about_this_form": ["In r²SCAN this form's highest filled level lies over the conduction edge or within 0.3 eV of it, so in a larger cell the band may take its electrons."], "O": "atom 73", "is": "the most changed O within 4 Å", "neighbours_(and_how_many_O_each_metal_has)": "In at 2.04 Å (5 O), In at 2.07 Å (5 O), In at 2.16 Å (5 O)", "from_the_defect_Å": 2.89, "in_the_perfect_film": "In at 2.04 Å (5 O), In at 2.05 Å (5 O), In at 2.14 Å (5 O)", "moved_from_there_Å": 0.15, "initial-state_shift_in_r²SCAN_eV": 0.41, "of_which_the_change_from_the_perfect_film_eV": 0.33, "absorption_in_the_perfect_film": {"cross-section_in_Mb_at_every_0.5_eV_from_528_eV": {"r²SCAN, whole hole": "0.00 0.00 0.00 0.00 0.02 0.07 0.16 0.31 0.57 0.89 1.05 0.93 0.71 0.56 0.52 0.57 0.72 0.78 0.75 0.67 0.57 0.52 0.52 0.55 0.54 0.49 0.43 0.40 0.41 0.38 0.35 0.36 0.36 0.33 0.31 0.29 0.29 0.31 0.34 0.37 0.38", "r²SCAN, half a hole": "0.00 0.00 0.00 0.01 0.05 0.10 0.19 0.33 0.56 0.85 1.07 1.02 0.83 0.67 0.57 0.68 0.88 0.96 0.90 0.81 0.72 0.65 0.66 0.70 0.69 0.61 0.54 0.53 0.50 0.43 0.42 0.43 0.41 0.38 0.34 0.32 0.34 0.37 0.39 0.41 0.39", "LAK, whole hole": "0.00 0.00 0.00 0.01 0.03 0.08 0.17 0.33 0.58 0.88 1.01 0.87 0.68 0.56 0.54 0.59 0.72 0.77 0.73 0.63 0.53 0.48 0.49 0.54 0.53 0.47 0.40 0.38 0.39 0.38 0.36 0.36 0.35 0.33 0.31 0.28 0.28 0.31 0.34 0.36 0.36"}, "peaks_in_eV_(and_Mb)": {"r²SCAN, whole hole": "533.0 (1.05), 536.5 (0.78), 539.7 (0.55)", "r²SCAN, half a hole": "533.1 (1.09), 536.5 (0.96), 539.7 (0.71)", "LAK, whole hole": "532.9 (1.01), 536.4 (0.77), 539.7 (0.54)"}, "edge_eV": {"r²SCAN, whole hole": 531.33, "r²SCAN, half a hole": 531.24, "LAK, whole hole": 531.29}, "mean_energy_eV": {"r²SCAN, whole hole": 538.16, "r²SCAN, half a hole": 538.27, "LAK, whole hole": 538.14}}, "absorption_with_the_defect": {"cross-section_in_Mb_at_every_0.5_eV_from_528_eV": {"r²SCAN, whole hole": "0.00 0.00 0.00 0.00 0.02 0.09 0.24 0.42 0.67 0.93 1.02 0.92 0.82 0.72 0.62 0.46 0.43 0.54 0.65 0.64 0.55 0.50 0.49 0.50 0.50 0.49 0.45 0.40 0.38 0.37 0.35 0.37 0.40 0.39 0.36 0.35 0.35 0.37 0.41 0.43 0.46", "r²SCAN, half a hole": "0.00 0.00 0.00 0.02 0.07 0.15 0.26 0.45 0.71 0.98 1.10 1.05 0.98 0.93 0.71 0.53 0.56 0.71 0.80 0.74 0.68 0.64 0.63 0.63 0.63 0.59 0.51 0.47 0.44 0.41 0.42 0.46 0.46 0.41 0.39 0.39 0.40 0.44 0.45 0.47 0.51", "LAK, whole hole": "0.00 0.00 0.00 0.00 0.03 0.11 0.26 0.44 0.68 0.93 0.96 0.87 0.80 0.71 0.60 0.44 0.41 0.53 0.64 0.62 0.53 0.48 0.46 0.48 0.49 0.47 0.44 0.38 0.37 0.36 0.35 0.37 0.39 0.38 0.35 0.34 0.35 0.37 0.41 0.43 0.45"}, "peaks_in_eV_(and_Mb)": {"r²SCAN, whole hole": "532.9 (1.02), 537.2 (0.67), 544.1 (0.40)", "r²SCAN, half a hole": "533.0 (1.10), 537.0 (0.80), 543.7 (0.47)", "LAK, whole hole": "532.8 (0.98), 537.2 (0.66), 544.1 (0.39)"}, "edge_eV": {"r²SCAN, whole hole": 531.04, "r²SCAN, half a hole": 530.95, "LAK, whole hole": 530.98}, "mean_energy_eV": {"r²SCAN, whole hole": 538.26, "r²SCAN, half a hole": 538.23, "LAK, whole hole": 538.24}}, "change_from_the_perfect_film_eV": {"edge": {"r²SCAN, whole hole": -0.28, "r²SCAN, half a hole": -0.28, "LAK, whole hole": -0.31}, "mean energy": {"r²SCAN, whole hole": 0.1, "r²SCAN, half a hole": -0.04, "LAK, whole hole": 0.11}}, "run_times": ["r²SCAN ground state, with core levels and field gradients, in VASP, 2 runs (179 to 180 atoms): 587 to 648 s each on 16 vCPUs (AMD EPYC).", "r²SCAN single point with a core hole, and its absorption at that density, in VASP, 2 runs (179 to 180 atoms): 1,586 to 1,695 s each on 16 vCPUs (AMD EPYC).", "r²SCAN single point with half a core hole, and its absorption at that density, in VASP, 2 runs (179 to 180 atoms): 2,023 to 2,646 s each on 16 vCPUs (AMD EPYC, Intel Xeon).", "LAK single point with a core hole, and its absorption at that density, in VASP, 2 runs (179 to 180 atoms): 2,458 to 2,462 s each on 16 vCPUs (AMD EPYC).", "LAK ground state, with core levels and field gradients, in VASP, 2 runs (179 to 180 atoms): 774 to 786 s each on 16 vCPUs (AMD EPYC, Intel Xeon)."]}